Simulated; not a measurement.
{"formula": "KTi5Se8", "space_group": "C2/m", "property": "relaxed structure and formation energy", "method": {"name": "r²SCAN", "program": "dft", "known_error": "On compounds other than oxides and halides in our tests, it missed measured formation enthalpies by 0.06 eV per atom and volumes by 1.6% on average. Its competing phases and elements may have used any of our builds. Put on one zero, their energies agreed within 0.13 meV per atom in nine of ten, but about one magnetic run in fifty ended in another state."}, "notes": ["A learned potential took the relaxation's first steps, and DFT finished it. No distortion of lower symmetry was looked for, except any that an order of spins or orbitals brings, so the crystal may be unstable against one.", "The hull is built from a list of measured and predicted phases of these elements, in the same method. Most of those were relaxed by a learned potential and then loosely by DFT, which in a few left the potential's cell as it was.", "In our tests the cohesive energies of 22 transition metals missed by 0.4 eV per atom on average, and a compound carries its elements' errors in proportion.", "The states at the Fermi level are averaged over about 0.1 eV.", "A label such as Ti1 counts that element's sites, in the structure's order.", "The formation energy is relative to bcc K, ω-Ti (lower in r²SCAN than its usual form) and trigonal Se.", "Our list of phases has no other structure of this formula, so none was compared.", "Without a U, r²SCAN can turn an insulating sulfide or selenide with moments into a metal, as r²SCAN did GaV₄S₈ in our tests, though most such metals had no gap in HSE06 either.", "r²SCAN can give a metal moments that are too large, or that the real one lacks, and can choose the wrong order."], "caution": "Some of these results are doubtful; see the notes after them.", "structure": {"cell": {"a": 18.976, "b": 3.656, "c": 9.149, "beta": 104.54}, "sites": [["K", "2a", 0, 0, 0], ["Ti", "2d", 0, 0.5, 0.5], ["Ti", "4i", 0.1545, 0, 0.491], ["Ti", "4i", 0.2088, 0, 0.8522], ["Se", "4i", 0.0737, 0, 0.6704], ["Se", "4i", 0.26, 0, 0.339], ["Se", "4i", 0.3388, 0, 0.0036], ["Se", "4i", 0.4135, 0, 0.6815]], "relaxed_in": "r²SCAN", "before_relaxation": {"source": "a calculated one from the Materials Project", "space_group": "C2/m", "cell": {"a": 19.006, "b": 3.659, "c": 9.129, "beta": 104.29}, "sites": [["K", "2a", 0, 0, 0], ["Ti", "2d", 0, 0.5, 0.5], ["Ti", "4i", 0.1525, 0, 0.4904], ["Ti", "4i", 0.2093, 0, 0.8509], ["Se", "4i", 0.0736, 0, 0.6718], ["Se", "4i", 0.2606, 0, 0.3419], ["Se", "4i", 0.3382, 0, 0.003], ["Se", "4i", 0.414, 0, 0.6835]]}}, "values": {"formation_energy_eV_per_atom": -1.41, "energy_above_hull_meV_per_atom": 0, "cohesive_energy_eV_per_atom": 4.59, "band_gap_eV": 0.0, "states_at_fermi_level_per_eV_per_atom": 0.42, "unenhanced_sommerfeld_coefficient_mJ_per_K2_per_mol_of_atoms": 0.98, "density_g_per_cm3": 4.92, "volume_Å3_per_atom": 21.94, "magnetic_order": "antiferromagnetic", "kind_of_order_is_decided_in_this_method": false, "net_moment_μB_per_formula_unit": 0.0, "dimensions_of_bonding": 3, "is_polar": false, "nearest_neighbours_Å": {"Ti–Se": 2.51, "K–Se": 3.48}, "neighbours": {"K": "10 Se (4 at 3.48, 4 at 3.57 and 2 at 3.63 Å)", "Ti1": "6 Se (4 at 2.58 and 2 at 2.61 Å) and 4 Ti at 3.47 Å [TiSe₆ octahedron]", "Ti2 and Ti3": "6 Se at 2.51 to 2.71 Å and 3 Ti at 3.21 to 3.47 Å [TiSe₆ octahedron, angles 83 to 98°]", "Se1": "4 Ti (1 at 2.51, 2 at 2.58 and 1 at 2.68 Å) and 1 K at 3.63 Å", "Se2": "5 Ti (2 at 2.67, 2 at 2.70 and 1 at 2.71 Å)", "Se3": "3 Ti (1 at 2.51 and 2 at 2.55 Å) and 2 K at 3.57 Å", "Se4": "3 Ti (2 at 2.54 and 1 at 2.61 Å) and 2 K at 3.48 Å"}, "shortest_distances_of_other_pairs_Å": {"K–K": 3.66}, "lowest_mixture_of_other_formulas": [{"formula": "KTi12Se16", "space_group": "P-1", "share_of_atoms": 0.518, "formation_energy_eV_per_atom": -1.397, "structure_is_from": "the Materials Project"}, {"formula": "KTi3Se6", "space_group": "R-3", "share_of_atoms": 0.417, "formation_energy_eV_per_atom": -1.409, "structure_is_from": "our own calculations"}, {"formula": "K2Ti3Se6", "space_group": "C2/m", "share_of_atoms": 0.066, "formation_energy_eV_per_atom": -1.433, "structure_is_from": "Alexandria"}], "energy_above_that_mixture_meV_per_atom": -6}, "notes_on_the_results": {"notes": ["Through its 6 Se, Ti1 shares edges with 6 Ti, and corners with 4 Ti (Ti–Se–Ti 132°). Through its 6 Se, Ti2 shares a face with 1 Ti, edges with 6 Ti, and corners with 4 Ti (Ti–Se–Ti 130°). Through its 6 Se, Ti3 shares a face with 1 Ti, edges with 4 Ti, and corners with 6 Ti (Ti–Se–Ti 130 to 132°). That count leaves out K.", "The magnetic order is undecided, since the lowest states are too close to rank with confidence."]}, "run_times": {"relaxation_and_ground_state": ["r²SCAN single point (14 atoms, 40 k-points, spin-polarised): 24 s on 4 vCPUs (AMD EPYC).", "r²SCAN single point, 22 runs: from 11 s (14 atoms, 192 k-points, light settings) to 81 s (28 atoms, 96 k-points, spin-polarised, light settings) on 16 vCPUs (AMD EPYC), summing to 16 min.", "r²SCAN relaxation (14 atoms, 144 k-points, spin-polarised, 7 steps): 4.3 min on 16 vCPUs (AMD EPYC).", "r²SCAN single point, 12 runs (spin-polarised, light settings): from 46 s (14 atoms, 192 k-points) to 8.6 min (28 atoms, 96 k-points) on 16 vCPUs (AMD EPYC), summing to 47 min.", "r²SCAN single point, 2 runs (28 atoms, 96 k-points, spin-polarised, light settings): 9.2 to 15 min each on 32 vCPUs (AMD EPYC).", "r²SCAN single point, with its SCF unconverged (28 atoms, 96 k-points, spin-polarised, light settings): 8.6 min on 16 vCPUs (AMD EPYC).", "r²SCAN relaxation, 2 runs (spin-polarised): 34 s (14 atoms, 144 k-points, 5 steps) and 1.8 min (28 atoms, 80 k-points, 9 steps) on 16 vCPUs (AMD EPYC).", "r²SCAN single point with band energies (28 atoms, 216 k-points, bands at 131 k-points, spin-polarised): 3.0 min on 16 vCPUs (AMD EPYC).", "Together these used 35 vCPU-hours."]}}